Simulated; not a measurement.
{"formula": "CsDyS2", "space_group": "R-3m", "property": "infrared spectrum", "method": {"name": "r²SCAN+rVV10, from the harmonic vibrations at Γ and the Born charges, with the response to a field in r²SCAN", "program": "our DFT code", "known_error": "In our tests of r²SCAN on 200 measured infrared and Raman lines of 41 crystals, half of the frequencies were within 1.6% and nine in ten within 7%, soft ones worst, but no intensity was compared with a measurement; none of those tests used our PAW files with 4f in the core."}, "notes": ["By symmetry, the optical modes are A1g + Eg, seen in Raman spectra alone; and 2A2u + 2Eu, seen in infrared spectra alone.", "Only a few kinds of bond are examined in naming a mode's motion, so it may also stretch others.", "The lines are at their harmonic, transverse frequencies. Stability away from Γ wasn't calculated. Intensities are areas, averaged over directions and for a mole of the formula as it's written. A relative one has the largest as 100, and is null where symmetry forbids the line. Brackets give the direction of the field that is absorbed. Only the main shares of the kinetic energy are given.", "The remaining notes are on the crystal's structure and ground state.", "Dy is calculated as trivalent, with its 4f electrons held in the core, so their moment and levels are left out. Its PAW file is pslibrary's, regenerated with an added f projector that was set by agreement with VASP.", "The gap in r²SCAN+rVV10 is usually too narrow, but the 4f levels that are left out, above all Pr's and Tb's, can really lie inside a wide gap, and make the real one narrower still."], "values": {"infrared_active_lines": 4, "strongest_line_cm-1": 173, "its_intensity_km_per_mol": 1111, "total_intensity_km_per_mol": 1441, "highest_polar_longitudinal_frequency_cm-1": 293, "lines": [{"frequency_cm-1": 59, "symmetry": "Eu (⊥ c)", "relative_intensity": 0, "raman_active": false, "kinetic_energy": "Cs 62%, Dy 33%"}, {"frequency_cm-1": 107, "symmetry": "A2u (∥ c)", "relative_intensity": 5, "raman_active": false, "kinetic_energy": "Cs 63%, Dy 25%"}, {"frequency_cm-1": 173, "symmetry": "Eu (⊥ c)", "relative_intensity": 100, "raman_active": false, "kinetic_energy": "S 78%, Dy 21%", "motion": "stretches Dy–S"}, {"frequency_cm-1": 216, "symmetry": "Eg", "relative_intensity": null, "raman_active": true, "kinetic_energy": "S 100%", "motion": "stretches Dy–S"}, {"frequency_cm-1": 236, "symmetry": "A2u (∥ c)", "relative_intensity": 24, "raman_active": false, "kinetic_energy": "S 70%, Dy 30%", "motion": "stretches Dy–S"}, {"frequency_cm-1": 280, "symmetry": "A1g", "relative_intensity": null, "raman_active": true, "kinetic_energy": "S 100%"}]}, "structure": {"cell": {"a": 4.052, "c": 24.061}, "sites": [["Cs", "3a", 0, 0, 0], ["Dy", "3b", 0, 0, 0.5], ["S", "6c", 0, 0, 0.2276]], "relaxed_in": "r²SCAN+rVV10", "starting_structure": "a calculated one from the Materials Project"}, "ground_state": {"method": "r²SCAN+rVV10", "program": "our DFT code", "energy_above_hull_meV_per_atom": 0, "magnetic_order_without_4f_moments": "none"}, "notes_on_the_results": {"notes": ["The Born charges, as means over directions and each element's atoms, are 1.45 for Cs, 3.54 for Dy and −2.49 for S. A line's dipole needn't follow from the mean Born charges, since their principal values run from 1.09 to 2.15 for Cs and from 2.07 to 4.27 for Dy."]}, "run_times": {"this_property": ["Our DFT code, r²SCAN+rVV10 finite-difference Γ-point phonons with their ground state (4 atoms, 196 k-points): 83 s on 16 vCPUs (Intel Xeon).", "Our DFT code, r²SCAN DFPT permittivity and Born charges with their ground state (4 atoms, 196 k-points, 256-point k-mesh for the field's response in a reduced basis, 672-point k-mesh for the sum of the electric susceptibility): 2.0 min on 4 vCPUs (AMD EPYC).", "Together these used 30 vCPU-minutes."]}}